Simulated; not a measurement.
{"formula": "SrLaAgSi3", "space_group": "Fmmm", "property": "electric field gradients and quadrupole couplings", "method": {"name": "r²SCAN", "program": "dft", "known_error": "In our tests on 74 crystals, 83 quadrupole couplings of various elements lay typically 10% from the measured ones, and within 25% four times in five, though small ones can be far off."}, "notes": ["The gradients are for atoms at rest. Vzz is the tensor's principal value of largest size. A coupling is the size of eQVzz/h, for the isotope's tabulated quadrupole moment Q (Stone, IAEA, INDC(NDS)-0833, 2021). A site's number counts its element's sites in the structure's order."], "caution": "Some of these results are doubtful; see the notes after them.", "values": {"sites": {"Sr": {"Vzz_1e21_V_per_m2": -1.2, "asymmetry": 0.45, "isotope": "87Sr", "quadrupole_coupling_size_MHz": 8.87, "highest_NQR_line_MHz": 1.45}, "La": {"Vzz_1e21_V_per_m2": -1.39, "asymmetry": 0.5, "Vzz_axis": "along a", "isotope": "139La", "quadrupole_coupling_size_MHz": 6.93, "highest_NQR_line_MHz": 1.45}, "Ag": {"Vzz_1e21_V_per_m2": 9.24, "asymmetry": 0.27}, "Si1": {"Vzz_1e21_V_per_m2": 1.7, "asymmetry": 0.53}, "Si2": {"Vzz_1e21_V_per_m2": 2.11, "asymmetry": 0.59}}}, "structure": {"cell": {"a": 8.47, "b": 9.084, "c": 14.496}, "sites": [["Sr", "8h", 0, 0.2473, 0], ["La", "8f", 0.25, 0.25, 0.25], ["Ag", "8i", 0, 0, 0.3358], ["Si", "8i", 0, 0, 0.1651], ["Si", "16n", 0.2432, 0, 0.0829]], "relaxed_in": "r²SCAN", "starting_structure": "a calculated one from the Open Quantum Materials Database"}, "ground_state": {"method": "r²SCAN", "program": "dft", "energy_above_hull_meV_per_atom": 39, "magnetic_order": "none"}, "notes_on_the_results": {"notes": ["At Sr, Ag, Si1 and Si2, a coarser mesh of k-points may change the gradient by up to a quarter, or by 0.04 × 10²¹ V/m² where it is small.", "The remaining notes are on the crystal's structure and ground state.", "Another structure of this formula, one from OQMD in space group Fmmm too but with its atoms arranged differently, lies 39 meV per atom below the crystal."]}, "run_times": {"this_property": ["r²SCAN single point with electric field gradients, 2 runs (12 atoms): 11 s (360 k-points) and 18 s (720 k-points) on 16 vCPUs (Intel Xeon)."]}}